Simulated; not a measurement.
{"material": "amorphous Al₀.₈Sn₀.₂O₁.₆ on GaN", "family": "amorphous insulators on GaN and silicon carbide", "design": {"channel": "GaN", "host": "Al", "guest": "Sn", "share": 0.2, "nitrogen": 0}, "what": "one periodic stack of amorphous Al₀.₈Sn₀.₂O₁.₆ and GaN(0001), with two interfaces", "formula": "Al40Ga120Sn10H18N120O89", "method": "Quenched from the melt with the learned potential PET-MAD, and partly relaxed in r²SCAN with the channel's inner planes held. The barriers use this stack's line-up, HSE06 edges for the channel, and dielectric-dependent PBE0 edges for the vibrating glass. The channel is two mirrored halves, whose backs are capped with hydrogen and face each other across a gap.", "check_against_measurements": {"summary": "Barriers for holes were compared with 18 photoemission values from three groups, mostly of simple oxides on GaN. A change of insulator within one group's values was 0.63 eV off, against 1.03 eV for predicting no change, but among the metal oxides alone it was hardly better than predicting no change. Barriers for electrons failed the same check (1.6 eV off, no better than no change), and oxynitrides, the interface's own dipole and the other properties are unchecked.", "properties": {"barrier for holes": {"bar": "missed, with an error in a change of 0.63 eV, where 0.5 was allowed and predicting no change gives 1.03", "least_change_taken_as_resolved": "0.65 eV"}}, "failed": {"barrier for electrons": "an error in a change of 1.63 eV, against a bar of 0.50 and 1.60 for predicting no change"}}, "known_limit": "Against 12 measured cases on GaN and SiC, ten of this method's conduction edges were within about 0.8 eV, as often high as low. MgO's was about 3 eV too low, and that of an oxide of Al and Ti 1.5 eV too high. So a change in the barrier for electrons between insulators was no better than predicting none.", "caveats": ["By our own rule, a cell is partly crystallised if its cations' strongest Bragg peak is over half a perfect crystal's. Glassy ones have 0.15 to 0.4 of it, and some lie between.", "The hybrid's gaps of these glasses can miss those of real films by about 2 eV either way. Silica's is 9.9 eV against a measured 8.9 (Afanas'ev and Stesmans, 2000), and MgO's barriers on GaN are 2.3 eV for holes and 0.1 for electrons, against a measured 1.2 and 2.8 (Supardan and colleagues, 2019)."], "against_photoemission": "This very pair wasn't compared. In the check's Al₂O₃ on GaN, the insulator's conduction edge over the channel's valence edge is 0.13 eV above the median of 3 series of measurements (whose values span 0.8 eV), and the barrier for holes is within 0.1 eV of the median of 2 series of measurements (whose values span 0.8 eV). This design may miss by another amount.", "quench_ps": 13.8, "partly_crystallised": false, "strongest_bragg_peak_of_the_cations": 0.223, "barriers_ev": {"electrons": 1.088, "holes": 1.243}, "r2scan_gap_at_one_k_point_ev": 2.049, "largest_force_left_ev_angstrom": 0.03, "structure_from_learned_potential": {"lattice_angstrom": [[9.567, 5.524, 0.0], [-9.567, 5.524, 0.0], [0.0, 0.0, 45.76]], "sites_fractional": [["Ga", 0.0057, 0.5058, 0.6115], ["Ga", 0.1721, 0.8431, 0.6115], ["Ga", 0.0059, 0.0037, 0.6134], ["Ga", 0.1643, 0.3346, 0.6114], ["Ga", 0.3317, 0.6695, 0.612], ["Ga", 0.3348, 0.1798, 0.6137], ["Ga", 0.5059, 0.5122, 0.6138], ["Ga", 0.6692, 0.8461, 0.6129], ["Ga", 0.498, 0.0039, 0.6129], ["Ga", 0.6635, 0.3371, 0.6137], ["Ga", 0.834, 0.6767, 0.6146], ["Ga", 0.8285, 0.1743, 0.6117], ["N", 0.1689, 0.6749, 0.598], ["N", 0.3371, 0.0123, 0.5992], ["N", 0.1671, 0.1693, 0.5979], ["N", 0.3346, 0.5026, 0.5997], ["N", 0.4997, 0.8386, 0.5986], ["N", 0.5031, 0.3444, 0.5989], ["N", 0.6694, 0.6783, 0.5994], ["N", 0.8391, 0.0096, 0.6002], ["N", 0.6617, 0.1708, 0.5985], ["N", 0.8335, 0.5058, 0.6016], ["N", 0.0011, 0.8359, 0.5986], ["N", 0.9973, 0.3352, 0.5973], ["Ga", 0.1671, 0.6678, 0.5558], ["Ga", 0.3343, 0.0022, 0.5565], ["Ga", 0.1668, 0.1664, 0.5561], ["Ga", 0.3339, 0.5001, 0.5566], ["Ga", 0.5001, 0.8341, 0.5562], ["Ga", 0.5001, 0.3345, 0.5566], ["Ga", 0.667, 0.668, 0.5567], ["Ga", 0.8348, 0.0014, 0.5568], ["Ga", 0.6657, 0.1671, 0.5561], ["Ga", 0.8331, 0.5008, 0.5573], ["Ga", 0.9998, 0.8334, 0.5564], ["Ga", 0.9997, 0.3331, 0.5556], ["N", 0.0, 0.5, 0.5424], ["N", 0.1667, 0.8333, 0.5424], ["N", 0.0, 0.0, 0.5424], ["N", 0.1667, 0.3333, 0.5424], ["N", 0.3333, 0.6667, 0.5424], ["N", 0.3333, 0.1667, 0.5424], ["N", 0.5, 0.5, 0.5424], ["N", 0.6667, 0.8333, 0.5424], ["N", 0.5, 0.0, 0.5424], ["N", 0.6667, 0.3333, 0.5424], ["N", 0.8333, 0.6667, 0.5424], ["N", 0.8333, 0.1667, 0.5424], ["Ga", 0.0, 0.5, 0.4996], ["Ga", 0.1667, 0.8333, 0.4996], ["Ga", 0.0, 0.0, 0.4996], ["Ga", 0.1667, 0.3333, 0.4996], ["Ga", 0.3333, 0.6667, 0.4996], ["Ga", 0.3333, 0.1667, 0.4996], ["Ga", 0.5, 0.5, 0.4996], ["Ga", 0.6667, 0.8333, 0.4996], ["Ga", 0.5, 0.0, 0.4996], ["Ga", 0.6667, 0.3333, 0.4996], ["Ga", 0.8333, 0.6667, 0.4996], ["Ga", 0.8333, 0.1667, 0.4996], ["N", 0.1667, 0.6667, 0.4856], ["N", 0.3333, 1.0, 0.4856], ["N", 0.1667, 0.1667, 0.4856], ["N", 0.3333, 0.5, 0.4856], ["N", 0.5, 0.8333, 0.4856], ["N", 0.5, 0.3333, 0.4856], ["N", 0.6667, 0.6667, 0.4856], ["N", 0.8333, 1.0, 0.4856], ["N", 0.6667, 0.1667, 0.4856], ["N", 0.8333, 0.5, 0.4856], ["N", 0.0, 0.8333, 0.4856], ["N", 1.0, 0.3333, 0.4856], ["Ga", 0.1667, 0.6667, 0.4429], ["Ga", 0.3333, 1.0, 0.4429], ["Ga", 0.1667, 0.1667, 0.4429], ["Ga", 0.3333, 0.5, 0.4429], ["Ga", 0.5, 0.8333, 0.4429], ["Ga", 0.5, 0.3333, 0.4429], ["Ga", 0.6667, 0.6667, 0.4429], ["Ga", 0.8333, 1.0, 0.4429], ["Ga", 0.6667, 0.1667, 0.4429], ["Ga", 0.8333, 0.5, 0.4429], ["Ga", 0.0, 0.8333, 0.4429], ["Ga", 1.0, 0.3333, 0.4429], ["N", 0.0, 0.5, 0.4289], ["N", 0.1667, 0.8333, 0.4289], ["N", 0.0, 0.0, 0.4289], ["N", 0.1667, 0.3333, 0.4289], ["N", 0.3333, 0.6667, 0.4289], ["N", 0.3333, 0.1667, 0.4289], ["N", 0.5, 0.5, 0.4289], ["N", 0.6667, 0.8333, 0.4289], ["N", 0.5, 0.0, 0.4289], ["N", 0.6667, 0.3333, 0.4289], ["N", 0.8333, 0.6667, 0.4289], ["N", 0.8333, 0.1667, 0.4289], ["Ga", 0.0, 0.5, 0.3861], ["Ga", 0.1667, 0.8333, 0.3861], ["Ga", 0.0, 0.0, 0.3861], ["Ga", 0.1667, 0.3333, 0.3861], ["Ga", 0.3333, 0.6667, 0.3861], ["Ga", 0.3333, 0.1667, 0.3861], ["Ga", 0.5, 0.5, 0.3861], ["Ga", 0.6667, 0.8333, 0.3861], ["Ga", 0.5, 0.0, 0.3861], ["Ga", 0.6667, 0.3333, 0.3861], ["Ga", 0.8333, 0.6667, 0.3861], ["Ga", 0.8333, 0.1667, 0.3861], ["N", 0.1667, 0.6667, 0.3721], ["N", 0.3333, 1.0, 0.3721], ["N", 0.1667, 0.1667, 0.3721], ["N", 0.3333, 0.5, 0.3721], ["N", 0.5, 0.8333, 0.3721], ["N", 0.5, 0.3333, 0.3721], ["N", 0.6667, 0.6667, 0.3721], ["N", 0.8333, 1.0, 0.3721], ["N", 0.6667, 0.1667, 0.3721], ["N", 0.8333, 0.5, 0.3721], ["N", 0.0, 0.8333, 0.3721], ["N", 1.0, 0.3333, 0.3721], ["H", 0.3333, 1.0, 0.3498], ["H", 0.1667, 0.1667, 0.3498], ["H", 0.3333, 0.5, 0.3498], ["H", 0.5, 0.8333, 0.3498], ["H", 0.6667, 0.6667, 0.3498], ["H", 0.6667, 0.1667, 0.3498], ["H", 0.8333, 0.5, 0.3498], ["H", 0.0, 0.8333, 0.3498], ["H", 1.0, 0.3333, 0.3498], ["Ga", 0.0004, 0.4898, 0.9979], ["Ga", 0.1671, 0.8204, 0.0001], ["Ga", 0.0047, 0.9925, 0.0019], ["Ga", 0.1653, 0.3245, 0.9987], ["Ga", 0.3333, 0.6585, 0.9989], ["Ga", 0.3342, 0.166, 0.0012], ["Ga", 0.5011, 0.4949, 0.0016], ["Ga", 0.6653, 0.8295, 0.001], ["Ga", 0.4959, 0.9935, 0.0003], ["Ga", 0.6636, 0.3251, 0.9979], ["Ga", 0.8346, 0.662, 0.0021], ["Ga", 0.8302, 0.1551, 1.0], ["N", 0.1656, 0.6554, 0.014], ["N", 0.3279, 0.9947, 0.0136], ["N", 0.1665, 0.1624, 0.015], ["N", 0.3317, 0.4902, 0.0135], ["N", 0.4981, 0.8258, 0.0143], ["N", 0.5017, 0.3294, 0.0151], ["N", 0.6667, 0.6636, 0.0147], ["N", 0.8355, 0.9926, 0.0139], ["N", 0.6658, 0.1595, 0.0132], ["N", 0.8341, 0.4921, 0.0122], ["N", 0.0031, 0.8253, 0.0152], ["N", 0.9975, 0.3241, 0.0132], ["Ga", 0.1664, 0.6648, 0.0565], ["Ga", 0.3322, 0.9993, 0.0566], ["Ga", 0.1671, 0.167, 0.0571], ["Ga", 0.3328, 0.4986, 0.0563], ["Ga", 0.4993, 0.8319, 0.0567], ["Ga", 0.5006, 0.333, 0.057], ["Ga", 0.6666, 0.6665, 0.0572], ["Ga", 0.8337, 0.9993, 0.0569], ["Ga", 0.6665, 0.1661, 0.0562], ["Ga", 0.8336, 0.4981, 0.0559], ["Ga", 0.001, 0.8325, 0.0573], ["Ga", 0.0001, 0.3325, 0.0561], ["N", 0.0, 0.5, 0.0707], ["N", 0.1667, 0.8333, 0.0707], ["N", 0.0, 0.0, 0.0707], ["N", 0.1667, 0.3333, 0.0707], ["N", 0.3333, 0.6667, 0.0707], ["N", 0.3333, 0.1667, 0.0707], ["N", 0.5, 0.5, 0.0707], ["N", 0.6667, 0.8333, 0.0707], ["N", 0.5, 0.0, 0.0707], ["N", 0.6667, 0.3333, 0.0707], ["N", 0.8333, 0.6667, 0.0707], ["N", 0.8333, 0.1667, 0.0707], ["Ga", 0.0, 0.5, 0.1135], ["Ga", 0.1667, 0.8333, 0.1135], ["Ga", 0.0, 0.0, 0.1135], ["Ga", 0.1667, 0.3333, 0.1135], ["Ga", 0.3333, 0.6667, 0.1135], ["Ga", 0.3333, 0.1667, 0.1135], ["Ga", 0.5, 0.5, 0.1135], ["Ga", 0.6667, 0.8333, 0.1135], ["Ga", 0.5, 0.0, 0.1135], ["Ga", 0.6667, 0.3333, 0.1135], ["Ga", 0.8333, 0.6667, 0.1135], ["Ga", 0.8333, 0.1667, 0.1135], ["N", 0.1667, 0.6667, 0.1275], ["N", 0.3333, 1.0, 0.1275], ["N", 0.1667, 0.1667, 0.1275], ["N", 0.3333, 0.5, 0.1275], ["N", 0.5, 0.8333, 0.1275], ["N", 0.5, 0.3333, 0.1275], ["N", 0.6667, 0.6667, 0.1275], ["N", 0.8333, 1.0, 0.1275], ["N", 0.6667, 0.1667, 0.1275], ["N", 0.8333, 0.5, 0.1275], ["N", 0.0, 0.8333, 0.1275], ["N", 1.0, 0.3333, 0.1275], ["Ga", 0.1667, 0.6667, 0.1703], ["Ga", 0.3333, 1.0, 0.1703], ["Ga", 0.1667, 0.1667, 0.1703], ["Ga", 0.3333, 0.5, 0.1703], ["Ga", 0.5, 0.8333, 0.1703], ["Ga", 0.5, 0.3333, 0.1703], ["Ga", 0.6667, 0.6667, 0.1703], ["Ga", 0.8333, 1.0, 0.1703], ["Ga", 0.6667, 0.1667, 0.1703], ["Ga", 0.8333, 0.5, 0.1703], ["Ga", 0.0, 0.8333, 0.1703], ["Ga", 1.0, 0.3333, 0.1703], ["N", 0.0, 0.5, 0.1843], ["N", 0.1667, 0.8333, 0.1843], ["N", 0.0, 0.0, 0.1843], ["N", 0.1667, 0.3333, 0.1843], ["N", 0.3333, 0.6667, 0.1843], ["N", 0.3333, 0.1667, 0.1843], ["N", 0.5, 0.5, 0.1843], ["N", 0.6667, 0.8333, 0.1843], ["N", 0.5, 0.0, 0.1843], ["N", 0.6667, 0.3333, 0.1843], ["N", 0.8333, 0.6667, 0.1843], ["N", 0.8333, 0.1667, 0.1843], ["Ga", 0.0, 0.5, 0.227], ["Ga", 0.1667, 0.8333, 0.227], ["Ga", 0.0, 0.0, 0.227], ["Ga", 0.1667, 0.3333, 0.227], ["Ga", 0.3333, 0.6667, 0.227], ["Ga", 0.3333, 0.1667, 0.227], ["Ga", 0.5, 0.5, 0.227], ["Ga", 0.6667, 0.8333, 0.227], ["Ga", 0.5, 0.0, 0.227], ["Ga", 0.6667, 0.3333, 0.227], ["Ga", 0.8333, 0.6667, 0.227], ["Ga", 0.8333, 0.1667, 0.227], ["N", 0.1667, 0.6667, 0.241], ["N", 0.3333, 1.0, 0.241], ["N", 0.1667, 0.1667, 0.241], ["N", 0.3333, 0.5, 0.241], ["N", 0.5, 0.8333, 0.241], ["N", 0.5, 0.3333, 0.241], ["N", 0.6667, 0.6667, 0.241], ["N", 0.8333, 1.0, 0.241], ["N", 0.6667, 0.1667, 0.241], ["N", 0.8333, 0.5, 0.241], ["N", 0.0, 0.8333, 0.241], ["N", 1.0, 0.3333, 0.241], ["H", 0.3333, 1.0, 0.2633], ["H", 0.1667, 0.1667, 0.2633], ["H", 0.3333, 0.5, 0.2633], ["H", 0.5, 0.8333, 0.2633], ["H", 0.6667, 0.6667, 0.2633], ["H", 0.6667, 0.1667, 0.2633], ["H", 0.8333, 0.5, 0.2633], ["H", 0.0, 0.8333, 0.2633], ["H", 1.0, 0.3333, 0.2633], ["O", 0.2465, 0.98, 0.9234], ["O", 0.7451, 0.6885, 0.8597], ["Al", 0.1213, 0.9668, 0.7397], ["Al", 0.7854, 0.9894, 0.6811], ["O", 0.6991, 0.0269, 0.8079], ["Al", 0.9848, 0.1098, 0.8847], ["Al", 0.6832, 0.6777, 0.6785], ["O", 0.4664, 0.8241, 0.7409], ["O", 0.424, 0.5767, 0.8867], ["Al", 0.9844, 0.3047, 0.6667], ["Al", 0.1919, 0.5138, 0.7518], ["Al", 0.8436, 0.8116, 0.8888], ["O", 0.6273, 0.0065, 0.915], ["Al", 0.4837, 0.822, 0.6726], ["O", 0.2913, 0.7038, 0.8528], ["Al", 0.4489, 0.5099, 0.7867], ["Al", 0.1512, 0.2423, 0.8221], ["O", 0.533, 0.708, 0.6927], ["O", 0.627, 0.3063, 0.9593], ["O", 0.8333, 0.0745, 0.8605], ["O", 0.7993, 0.2956, 0.8657], ["O", 0.3344, 0.227, 0.6526], ["O", 0.3086, 0.357, 0.8034], ["O", 0.3425, 0.6798, 0.6517], ["O", 0.9481, 0.1371, 0.6843], ["O", 0.4933, 0.9954, 0.6542], ["Al", 0.5034, 0.3427, 0.9455], ["Sn", 0.6317, 0.1712, 0.6797], ["O", 0.1819, 0.8602, 0.7583], ["O", 0.5058, 0.225, 0.7994], ["Al", 0.138, 0.9639, 0.8915], ["Al", 0.4069, 0.7188, 0.8812], ["O", 0.111, 0.7463, 0.9604], ["O", 0.8411, 0.7237, 0.654], ["O", 0.0382, 0.9947, 0.6532], ["O", 0.2873, 0.1312, 0.7527], ["O", 0.474, 0.344, 0.9082], ["Al", 0.744, 0.9787, 0.9355], ["Al", 0.3525, 0.2203, 0.7872], ["O", 0.9693, 0.7558, 0.807], ["O", 0.9899, 0.1663, 0.8016], ["O", 0.2122, 0.2038, 0.7045], ["O", 0.1808, 0.8618, 0.6514], ["O", 0.5318, 0.0415, 0.7679], ["O", 0.7064, 0.9048, 0.7624], ["O", 0.8409, 0.7018, 0.9624], ["Al", 0.1724, 0.1427, 0.9436], ["O", 0.5168, 0.1315, 0.8927], ["O", 0.0559, 0.3418, 0.7533], ["O", 0.0882, 0.2724, 0.856], ["O", 0.695, 0.6653, 0.911], ["O", 0.4584, 0.7988, 0.8029], ["Al", 0.6789, 0.6728, 0.948], ["O", 0.5049, 0.4022, 0.7685], ["O", 0.4461, 0.9389, 0.9635], ["O", 0.542, 0.5104, 0.9611], ["O", 0.8125, 0.1585, 0.7455], ["Al", 0.6564, 0.3947, 0.7912], ["Al", 0.7752, 0.6912, 0.821], ["O", 0.6754, 0.827, 0.9594], ["O", 0.1234, 0.2677, 0.9588], ["O", 0.9904, 0.0243, 0.7482], ["O", 0.9958, 0.9576, 0.8643], ["O", 0.8055, 0.853, 0.6971], ["O", 0.1102, 0.8, 0.8649], ["O", 0.5284, 0.0612, 0.838], ["Al", 0.0097, 0.8192, 0.9464], ["O", 0.1448, 0.9342, 0.7012], ["O", 0.4965, 0.372, 0.709], ["O", 0.5095, 0.365, 0.8537], ["O", 0.0521, 0.4834, 0.6484], ["Sn", 0.9979, 0.667, 0.7685], ["Al", 0.9834, 0.2838, 0.943], ["Al", 0.9102, 0.3344, 0.7304], ["Sn", 0.1713, 0.6132, 0.6821], ["O", 0.0548, 0.9838, 0.9631], ["O", 0.0034, 0.4943, 0.8439], ["Al", 0.2989, 0.949, 0.6822], ["Sn", 0.1407, 0.9265, 0.8306], ["Sn", 0.658, 0.0824, 0.8719], ["O", 0.7502, 0.5114, 0.8217], ["O", 0.7589, 0.5212, 0.7635], ["O", 0.6641, 0.8817, 0.6527], ["O", 0.6504, 0.0109, 0.701], ["Al", 0.1207, 0.6486, 0.8629], ["O", 0.3385, 0.2163, 0.9615], ["O", 0.0079, 0.4487, 0.9566], ["O", 0.4312, 0.1122, 0.6981], ["O", 0.0136, 0.403, 0.6981], ["O", 0.1266, 0.2943, 0.6502], ["O", 0.1265, 0.1198, 0.9072], ["O", 0.9829, 0.814, 0.9096], ["Al", 0.0207, 0.8287, 0.6711], ["O", 0.8447, 0.9572, 0.9087], ["O", 0.6188, 0.316, 0.6544], ["Al", 0.6353, 0.8355, 0.7988], ["Sn", 0.1723, 0.6268, 0.9354], ["O", 0.17, 0.6344, 0.7747], ["Al", 0.432, 0.2171, 0.8765], ["O", 0.8066, 0.2088, 0.6518], ["Al", 0.6226, 0.4974, 0.7362], ["O", 0.8032, 0.8694, 0.8147], ["O", 0.0079, 0.6564, 0.685], ["Al", 0.9635, 0.1607, 0.7624], ["O", 0.9702, 0.2556, 0.9053], ["Al", 0.3559, 0.2053, 0.7182], ["Al", 0.1227, 0.1587, 0.6726], ["O", 0.3355, 0.7748, 0.9106], ["Al", 0.8226, 0.406, 0.8344], ["O", 0.6103, 0.6515, 0.7409], ["Al", 0.8649, 0.524, 0.7048], ["O", 0.5976, 0.6474, 0.804], ["O", 0.3634, 0.5557, 0.7612], ["O", 0.5534, 0.5282, 0.6543], ["O", 0.9501, 0.7814, 0.7413], ["O", 0.2879, 0.8887, 0.8133], ["Al", 0.6328, 0.9992, 0.7433], ["O", 0.8356, 0.1336, 0.9588], ["O", 0.737, 0.5766, 0.7036], ["Sn", 0.8043, 0.8295, 0.7402], ["O", 0.194, 0.1066, 0.8106], ["Sn", 0.5654, 0.5257, 0.88], ["Sn", 0.3456, 0.8427, 0.7724], ["Al", 0.4171, 0.8672, 0.8348], ["Al", 0.8487, 0.0422, 0.8235], ["Al", 0.4919, 0.3591, 0.6693], ["O", 0.0877, 0.5402, 0.8957], ["O", 0.2638, 0.5753, 0.7162], ["O", 0.2727, 0.0712, 0.865], ["Al", 0.9931, 0.3622, 0.8731], ["O", 0.538, 0.8687, 0.864], ["O", 0.7571, 0.3037, 0.8023], ["O", 0.7581, 0.3285, 0.7079], ["O", 0.3034, 0.6092, 0.9607], ["Sn", 0.4282, 0.9814, 0.9235], ["Al", 0.4519, 0.664, 0.7282], ["O", 0.3307, 0.8156, 0.6927], ["O", 0.9583, 0.5186, 0.7375], ["Al", 0.6059, 0.1282, 0.8025]]}, "structure_after_r2scan": {"lattice_angstrom": [[9.567, 5.524, 0.0], [-9.567, 5.524, 0.0], [0.0, 0.0, 45.76]], "sites_fractional": [["Ga", 0.0047, 0.5053, 0.6118], ["Ga", 0.171, 0.8425, 0.6119], ["Ga", 0.0049, 0.0032, 0.6136], ["Ga", 0.1631, 0.3335, 0.6115], ["Ga", 0.3308, 0.6684, 0.6124], ["Ga", 0.3341, 0.1793, 0.6138], ["Ga", 0.5051, 0.511, 0.614], ["Ga", 0.6681, 0.845, 0.6132], ["Ga", 0.4972, 0.0028, 0.6132], ["Ga", 0.6625, 0.3361, 0.6138], ["Ga", 0.833, 0.6763, 0.6148], ["Ga", 0.8277, 0.1741, 0.6119], ["N", 0.1683, 0.6744, 0.5983], ["N", 0.3363, 0.0114, 0.5994], ["N", 0.1662, 0.1686, 0.598], ["N", 0.3337, 0.5018, 0.5999], ["N", 0.4989, 0.8376, 0.5988], ["N", 0.5027, 0.3439, 0.5989], ["N", 0.6684, 0.6775, 0.5996], ["N", 0.8378, 0.009, 0.6003], ["N", 0.6607, 0.1701, 0.5986], ["N", 0.8325, 0.5052, 0.6017], ["N", 0.0003, 0.8357, 0.5988], ["N", 0.9966, 0.3352, 0.5974], ["Ga", 0.1671, 0.6679, 0.5561], ["Ga", 0.3341, 0.0021, 0.5567], ["Ga", 0.1667, 0.1664, 0.5562], ["Ga", 0.3338, 0.5, 0.5568], ["Ga", 0.5, 0.834, 0.5565], ["Ga", 0.5001, 0.3345, 0.5567], ["Ga", 0.6669, 0.668, 0.5568], ["Ga", 0.8347, 0.0014, 0.557], ["Ga", 0.6654, 0.167, 0.5562], ["Ga", 0.8329, 0.5008, 0.5575], ["Ga", 0.9998, 0.8334, 0.5565], ["Ga", 0.9996, 0.3332, 0.5557], ["N", 0.0, 0.5, 0.5424], ["N", 0.1667, 0.8333, 0.5424], ["N", 0.0, 0.0, 0.5424], ["N", 0.1667, 0.3333, 0.5424], ["N", 0.3333, 0.6667, 0.5424], ["N", 0.3333, 0.1667, 0.5424], ["N", 0.5, 0.5, 0.5424], ["N", 0.6667, 0.8333, 0.5424], ["N", 0.5, 0.0, 0.5424], ["N", 0.6667, 0.3333, 0.5424], ["N", 0.8333, 0.6667, 0.5424], ["N", 0.8333, 0.1667, 0.5424], ["Ga", 0.0, 0.5, 0.4996], ["Ga", 0.1667, 0.8333, 0.4996], ["Ga", 0.0, 0.0, 0.4996], ["Ga", 0.1667, 0.3333, 0.4996], ["Ga", 0.3333, 0.6667, 0.4996], ["Ga", 0.3333, 0.1667, 0.4996], ["Ga", 0.5, 0.5, 0.4996], ["Ga", 0.6667, 0.8333, 0.4996], ["Ga", 0.5, 0.0, 0.4996], ["Ga", 0.6667, 0.3333, 0.4996], ["Ga", 0.8333, 0.6667, 0.4996], ["Ga", 0.8333, 0.1667, 0.4996], ["N", 0.1667, 0.6667, 0.4856], ["N", 0.3333, 1.0, 0.4856], ["N", 0.1667, 0.1667, 0.4856], ["N", 0.3333, 0.5, 0.4856], ["N", 0.5, 0.8333, 0.4856], ["N", 0.5, 0.3333, 0.4856], ["N", 0.6667, 0.6667, 0.4856], ["N", 0.8333, 1.0, 0.4856], ["N", 0.6667, 0.1667, 0.4856], ["N", 0.8333, 0.5, 0.4856], ["N", 0.0, 0.8333, 0.4856], ["N", 1.0, 0.3333, 0.4856], ["Ga", 0.1667, 0.6667, 0.4429], ["Ga", 0.3333, 1.0, 0.4429], ["Ga", 0.1667, 0.1667, 0.4429], ["Ga", 0.3333, 0.5, 0.4429], ["Ga", 0.5, 0.8333, 0.4429], ["Ga", 0.5, 0.3333, 0.4429], ["Ga", 0.6667, 0.6667, 0.4429], ["Ga", 0.8333, 1.0, 0.4429], ["Ga", 0.6667, 0.1667, 0.4429], ["Ga", 0.8333, 0.5, 0.4429], ["Ga", 0.0, 0.8333, 0.4429], ["Ga", 1.0, 0.3333, 0.4429], ["N", 0.0, 0.5, 0.4289], ["N", 0.1667, 0.8333, 0.4289], ["N", 0.0, 0.0, 0.4289], ["N", 0.1667, 0.3333, 0.4289], ["N", 0.3333, 0.6667, 0.4289], ["N", 0.3333, 0.1667, 0.4289], ["N", 0.5, 0.5, 0.4289], ["N", 0.6667, 0.8333, 0.4289], ["N", 0.5, 0.0, 0.4289], ["N", 0.6667, 0.3333, 0.4289], ["N", 0.8333, 0.6667, 0.4289], ["N", 0.8333, 0.1667, 0.4289], ["Ga", 0.0, 0.5, 0.3861], ["Ga", 0.1667, 0.8333, 0.3861], ["Ga", 0.0, 0.0, 0.3861], ["Ga", 0.1667, 0.3333, 0.3861], ["Ga", 0.3333, 0.6667, 0.3861], ["Ga", 0.3333, 0.1667, 0.3861], ["Ga", 0.5, 0.5, 0.3861], ["Ga", 0.6667, 0.8333, 0.3861], ["Ga", 0.5, 0.0, 0.3861], ["Ga", 0.6667, 0.3333, 0.3861], ["Ga", 0.8333, 0.6667, 0.3861], ["Ga", 0.8333, 0.1667, 0.3861], ["N", 0.1667, 0.6667, 0.3721], ["N", 0.3333, 1.0, 0.3721], ["N", 0.1667, 0.1667, 0.3721], ["N", 0.3333, 0.5, 0.3721], ["N", 0.5, 0.8333, 0.3721], ["N", 0.5, 0.3333, 0.3721], ["N", 0.6667, 0.6667, 0.3721], ["N", 0.8333, 1.0, 0.3721], ["N", 0.6667, 0.1667, 0.3721], ["N", 0.8333, 0.5, 0.3721], ["N", 0.0, 0.8333, 0.3721], ["N", 1.0, 0.3333, 0.3721], ["H", 0.3333, 1.0, 0.3498], ["H", 0.1667, 0.1667, 0.3498], ["H", 0.3333, 0.5, 0.3498], ["H", 0.5, 0.8333, 0.3498], ["H", 0.6667, 0.6667, 0.3498], ["H", 0.6667, 0.1667, 0.3498], ["H", 0.8333, 0.5, 0.3498], ["H", 0.0, 0.8333, 0.3498], ["H", 1.0, 0.3333, 0.3498], ["Ga", 0.0013, 0.4909, 0.998], ["Ga", 0.168, 0.822, 0.0002], ["Ga", 0.0061, 0.9942, 0.0019], ["Ga", 0.1662, 0.3255, 0.9987], ["Ga", 0.3339, 0.6594, 0.9989], ["Ga", 0.3352, 0.1674, 0.0012], ["Ga", 0.5024, 0.4962, 0.0017], ["Ga", 0.6663, 0.8313, 0.001], ["Ga", 0.4966, 0.9948, 0.0004], ["Ga", 0.6641, 0.3257, 0.9978], ["Ga", 0.8358, 0.6636, 0.0022], ["Ga", 0.8315, 0.1566, 0.0], ["N", 0.1662, 0.6566, 0.014], ["N", 0.3288, 0.9961, 0.0137], ["N", 0.1676, 0.1639, 0.0151], ["N", 0.3327, 0.4915, 0.0135], ["N", 0.4988, 0.8271, 0.0142], ["N", 0.5029, 0.3306, 0.0152], ["N", 0.6681, 0.6653, 0.0148], ["N", 0.8367, 0.994, 0.014], ["N", 0.667, 0.1608, 0.0133], ["N", 0.8348, 0.4933, 0.0121], ["N", 0.0043, 0.827, 0.0153], ["N", 0.9987, 0.3254, 0.0132], ["Ga", 0.1664, 0.665, 0.0565], ["Ga", 0.3322, 0.9995, 0.0566], ["Ga", 0.1672, 0.1673, 0.0571], ["Ga", 0.3328, 0.4987, 0.0563], ["Ga", 0.4993, 0.8321, 0.0566], ["Ga", 0.5007, 0.3331, 0.0571], ["Ga", 0.6667, 0.6668, 0.0572], ["Ga", 0.8338, 0.9995, 0.0568], ["Ga", 0.6667, 0.1663, 0.0562], ["Ga", 0.8336, 0.4982, 0.0558], ["Ga", 0.0011, 0.8327, 0.0573], ["Ga", 0.0002, 0.3326, 0.0562], ["N", 0.0, 0.5, 0.0707], ["N", 0.1667, 0.8333, 0.0707], ["N", 0.0, 0.0, 0.0707], ["N", 0.1667, 0.3333, 0.0707], ["N", 0.3333, 0.6667, 0.0707], ["N", 0.3333, 0.1667, 0.0707], ["N", 0.5, 0.5, 0.0707], ["N", 0.6667, 0.8333, 0.0707], ["N", 0.5, 0.0, 0.0707], ["N", 0.6667, 0.3333, 0.0707], ["N", 0.8333, 0.6667, 0.0707], ["N", 0.8333, 0.1667, 0.0707], ["Ga", 0.0, 0.5, 0.1135], ["Ga", 0.1667, 0.8333, 0.1135], ["Ga", 0.0, 0.0, 0.1135], ["Ga", 0.1667, 0.3333, 0.1135], ["Ga", 0.3333, 0.6667, 0.1135], ["Ga", 0.3333, 0.1667, 0.1135], ["Ga", 0.5, 0.5, 0.1135], ["Ga", 0.6667, 0.8333, 0.1135], ["Ga", 0.5, 0.0, 0.1135], ["Ga", 0.6667, 0.3333, 0.1135], ["Ga", 0.8333, 0.6667, 0.1135], ["Ga", 0.8333, 0.1667, 0.1135], ["N", 0.1667, 0.6667, 0.1275], ["N", 0.3333, 1.0, 0.1275], ["N", 0.1667, 0.1667, 0.1275], ["N", 0.3333, 0.5, 0.1275], ["N", 0.5, 0.8333, 0.1275], ["N", 0.5, 0.3333, 0.1275], ["N", 0.6667, 0.6667, 0.1275], ["N", 0.8333, 1.0, 0.1275], ["N", 0.6667, 0.1667, 0.1275], ["N", 0.8333, 0.5, 0.1275], ["N", 0.0, 0.8333, 0.1275], ["N", 1.0, 0.3333, 0.1275], ["Ga", 0.1667, 0.6667, 0.1703], ["Ga", 0.3333, 1.0, 0.1703], ["Ga", 0.1667, 0.1667, 0.1703], ["Ga", 0.3333, 0.5, 0.1703], ["Ga", 0.5, 0.8333, 0.1703], ["Ga", 0.5, 0.3333, 0.1703], ["Ga", 0.6667, 0.6667, 0.1703], ["Ga", 0.8333, 1.0, 0.1703], ["Ga", 0.6667, 0.1667, 0.1703], ["Ga", 0.8333, 0.5, 0.1703], ["Ga", 0.0, 0.8333, 0.1703], ["Ga", 1.0, 0.3333, 0.1703], ["N", 0.0, 0.5, 0.1843], ["N", 0.1667, 0.8333, 0.1843], ["N", 0.0, 0.0, 0.1843], ["N", 0.1667, 0.3333, 0.1843], ["N", 0.3333, 0.6667, 0.1843], ["N", 0.3333, 0.1667, 0.1843], ["N", 0.5, 0.5, 0.1843], ["N", 0.6667, 0.8333, 0.1843], ["N", 0.5, 0.0, 0.1843], ["N", 0.6667, 0.3333, 0.1843], ["N", 0.8333, 0.6667, 0.1843], ["N", 0.8333, 0.1667, 0.1843], ["Ga", 0.0, 0.5, 0.227], ["Ga", 0.1667, 0.8333, 0.227], ["Ga", 0.0, 0.0, 0.227], ["Ga", 0.1667, 0.3333, 0.227], ["Ga", 0.3333, 0.6667, 0.227], ["Ga", 0.3333, 0.1667, 0.227], ["Ga", 0.5, 0.5, 0.227], ["Ga", 0.6667, 0.8333, 0.227], ["Ga", 0.5, 0.0, 0.227], ["Ga", 0.6667, 0.3333, 0.227], ["Ga", 0.8333, 0.6667, 0.227], ["Ga", 0.8333, 0.1667, 0.227], ["N", 0.1667, 0.6667, 0.241], ["N", 0.3333, 1.0, 0.241], ["N", 0.1667, 0.1667, 0.241], ["N", 0.3333, 0.5, 0.241], ["N", 0.5, 0.8333, 0.241], ["N", 0.5, 0.3333, 0.241], ["N", 0.6667, 0.6667, 0.241], ["N", 0.8333, 1.0, 0.241], ["N", 0.6667, 0.1667, 0.241], ["N", 0.8333, 0.5, 0.241], ["N", 0.0, 0.8333, 0.241], ["N", 1.0, 0.3333, 0.241], ["H", 0.3333, 1.0, 0.2633], ["H", 0.1667, 0.1667, 0.2633], ["H", 0.3333, 0.5, 0.2633], ["H", 0.5, 0.8333, 0.2633], ["H", 0.6667, 0.6667, 0.2633], ["H", 0.6667, 0.1667, 0.2633], ["H", 0.8333, 0.5, 0.2633], ["H", 0.0, 0.8333, 0.2633], ["H", 1.0, 0.3333, 0.2633], ["O", 0.2494, 0.9888, 0.9231], ["O", 0.7447, 0.6946, 0.8601], ["Al", 0.1175, 0.9674, 0.7406], ["Al", 0.7823, 0.9874, 0.6817], ["O", 0.6992, 0.032, 0.808], ["Al", 0.9835, 0.1135, 0.885], ["Al", 0.6802, 0.6782, 0.6789], ["O", 0.4633, 0.8265, 0.7411], ["O", 0.4245, 0.5829, 0.887], ["Al", 0.9803, 0.3044, 0.6671], ["Al", 0.1894, 0.5151, 0.7528], ["Al", 0.8445, 0.8161, 0.8891], ["O", 0.6286, 0.0133, 0.9151], ["Al", 0.4803, 0.8212, 0.6731], ["O", 0.2915, 0.7085, 0.8533], ["Al", 0.4473, 0.5141, 0.7877], ["Al", 0.1505, 0.2455, 0.8225], ["O", 0.5294, 0.7078, 0.6933], ["O", 0.6268, 0.3074, 0.9592], ["O", 0.8326, 0.0787, 0.8608], ["O", 0.8006, 0.3, 0.8657], ["O", 0.3335, 0.2288, 0.6523], ["O", 0.3077, 0.3608, 0.8043], ["O", 0.3395, 0.6782, 0.6521], ["O", 0.9436, 0.1363, 0.6848], ["O", 0.4942, 0.9941, 0.6544], ["Al", 0.5041, 0.3458, 0.9456], ["Sn", 0.6294, 0.1706, 0.68], ["O", 0.1793, 0.861, 0.7585], ["O", 0.5041, 0.2284, 0.7995], ["Al", 0.1386, 0.97, 0.8915], ["Al", 0.4077, 0.7253, 0.8816], ["O", 0.114, 0.7521, 0.9602], ["O", 0.8391, 0.7236, 0.6542], ["O", 0.0346, 0.995, 0.6536], ["O", 0.2837, 0.1329, 0.7528], ["O", 0.4723, 0.3484, 0.9085], ["Al", 0.7433, 0.9823, 0.9355], ["Al", 0.3515, 0.2254, 0.7872], ["O", 0.968, 0.7609, 0.807], ["O", 0.9892, 0.1697, 0.8021], ["O", 0.2125, 0.2105, 0.7042], ["O", 0.1773, 0.8631, 0.6519], ["O", 0.5298, 0.0446, 0.768], ["O", 0.7025, 0.9054, 0.7625], ["O", 0.8426, 0.7057, 0.9626], ["Al", 0.1746, 0.146, 0.9435], ["O", 0.5175, 0.1381, 0.8927], ["O", 0.0537, 0.3429, 0.754], ["O", 0.0879, 0.2767, 0.8564], ["O", 0.6968, 0.6672, 0.9114], ["O", 0.4577, 0.8026, 0.8034], ["Al", 0.6803, 0.676, 0.9482], ["O", 0.5004, 0.4051, 0.769], ["O", 0.4504, 0.947, 0.9634], ["O", 0.5446, 0.5133, 0.9614], ["O", 0.8102, 0.1602, 0.7458], ["Al", 0.6545, 0.3983, 0.792], ["Al", 0.775, 0.6969, 0.8215], ["O", 0.6757, 0.8299, 0.9595], ["O", 0.1248, 0.2707, 0.9589], ["O", 0.9868, 0.025, 0.7487], ["O", 0.995, 0.9619, 0.8648], ["O", 0.8037, 0.8523, 0.6977], ["O", 0.1121, 0.8061, 0.865], ["O", 0.5277, 0.065, 0.8381], ["Al", 0.011, 0.8231, 0.9465], ["O", 0.141, 0.9361, 0.7018], ["O", 0.4952, 0.3707, 0.7093], ["O", 0.5112, 0.3716, 0.8541], ["O", 0.0471, 0.4837, 0.6491], ["Sn", 0.9951, 0.6677, 0.769], ["Al", 0.9851, 0.2873, 0.943], ["Al", 0.9093, 0.3357, 0.7307], ["Sn", 0.1675, 0.6116, 0.6829], ["O", 0.0571, 0.9874, 0.9631], ["O", 0.0041, 0.4998, 0.8443], ["Al", 0.2935, 0.9477, 0.683], ["Sn", 0.1408, 0.9311, 0.8306], ["Sn", 0.658, 0.0877, 0.8719], ["O", 0.7518, 0.5173, 0.8221], ["O", 0.7548, 0.5203, 0.7635], ["O", 0.6627, 0.878, 0.6532], ["O", 0.6476, 0.0102, 0.7013], ["Al", 0.121, 0.6536, 0.8633], ["O", 0.3399, 0.2196, 0.9617], ["O", 0.0101, 0.4523, 0.9568], ["O", 0.4277, 0.1113, 0.6982], ["O", 0.0153, 0.4022, 0.6987], ["O", 0.1202, 0.2919, 0.65], ["O", 0.1253, 0.124, 0.9074], ["O", 0.9842, 0.8187, 0.9098], ["Al", 0.0169, 0.8294, 0.6717], ["O", 0.8433, 0.9597, 0.9089], ["O", 0.6154, 0.3141, 0.6545], ["Al", 0.6345, 0.84, 0.7992], ["Sn", 0.174, 0.6316, 0.9356], ["O", 0.1663, 0.6353, 0.7754], ["Al", 0.4315, 0.2231, 0.8768], ["O", 0.8042, 0.2094, 0.6518], ["Al", 0.6181, 0.4975, 0.7367], ["O", 0.8028, 0.8742, 0.8149], ["O", 0.0052, 0.6575, 0.6858], ["Al", 0.9605, 0.1619, 0.763], ["O", 0.9696, 0.2595, 0.9055], ["Al", 0.3518, 0.2054, 0.7183], ["Al", 0.1176, 0.1588, 0.673], ["O", 0.3363, 0.7818, 0.9109], ["Al", 0.8236, 0.4114, 0.8346], ["O", 0.6066, 0.652, 0.7414], ["Al", 0.861, 0.5258, 0.7055], ["O", 0.5976, 0.6517, 0.8044], ["O", 0.3611, 0.5593, 0.7623], ["O", 0.5519, 0.5285, 0.6546], ["O", 0.9471, 0.782, 0.7421], ["O", 0.2876, 0.8928, 0.8135], ["Al", 0.6302, 0.0009, 0.7436], ["O", 0.837, 0.1366, 0.9589], ["O", 0.7333, 0.5775, 0.7041], ["Sn", 0.8005, 0.8289, 0.7408], ["O", 0.1921, 0.1098, 0.8105], ["Sn", 0.5654, 0.531, 0.8804], ["Sn", 0.3436, 0.8451, 0.7728], ["Al", 0.417, 0.8716, 0.8351], ["Al", 0.8475, 0.0463, 0.8239], ["Al", 0.4896, 0.3589, 0.6695], ["O", 0.089, 0.5455, 0.8961], ["O", 0.2614, 0.5773, 0.7173], ["O", 0.2723, 0.0785, 0.865], ["Al", 0.9933, 0.3659, 0.8732], ["O", 0.5383, 0.8738, 0.8641], ["O", 0.7557, 0.308, 0.8028], ["O", 0.7587, 0.3297, 0.7075], ["O", 0.3058, 0.6138, 0.9606], ["Sn", 0.4301, 0.989, 0.9236], ["Al", 0.4488, 0.6655, 0.729], ["O", 0.3267, 0.815, 0.6927], ["O", 0.9555, 0.5194, 0.7378], ["Al", 0.6048, 0.1323, 0.8026]]}, "definitions": "The barrier for holes is the channel's valence edge less the insulator's, and that for electrons is the insulator's conduction edge less the channel's. By our own rule, the glass's valence edge passes over one filled level for every 20 anions, which in oxides usually puts it 0.2 to 0.7 eV under the highest, and with nitrogen can put it further. Its conduction edge passes over up to as many empty levels that are spread over fewer than ten atoms.", "run_times": ["r²SCAN and HSE06 on the channel's crystal (4 atoms): 11 s on 16 vCPUs (Intel Xeon).", "melt, quench and vibrations of the glass with PET-MAD, 6 runs (117 atoms): 1,785 to 2,084 s each on 4 vCPUs (AMD EPYC, Intel Xeon).", "r²SCAN relaxation of the glass in the DFT code, 6 runs (117 atoms): 78 to 272 s each on 16 vCPUs (AMD EPYC).", "levels of the glass in the DFT code, once with HSE06 and twice with dielectric-dependent PBE0, 6 runs (117 atoms): 164 to 583 s each on 16 vCPUs (AMD EPYC, Intel Xeon).", "melt and quench of the insulator on the channel with PET-MAD, 10 runs (307 atoms): 689 to 3,049 s each on 16 vCPUs (AMD EPYC, Intel Xeon).", "r²SCAN relaxation of the stack in the DFT code, 10 runs (397 atoms): 289 to 475 s each on 16 vCPUs (AMD EPYC, Intel Xeon)."]}